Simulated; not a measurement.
{"formula": "PdPtCuIn", "space_group": "F-43m", "property": "plasma frequency and Fermi velocity", "method": {"name": "r²SCAN", "program": "The DFT code and BoltzTraP2 26.3.1", "known_error": "In our tests on 28 metals, its plasma frequencies missed the measured ones by 13% in the median and were mostly too high, most of all in the magnets Fe and FeSn, at 1.7 and 2.6 times the measured."}, "notes": ["BoltzTraP2 interpolated the bands from 120 irreducible k-points. The sums over the Fermi surface are at 300 K, without spin–orbit coupling. The plasma frequency is Drude's, unscreened. All electrons are taken to have one mean free path λ, which isn't calculated. Correlations that make electrons heavier are left out."], "values": {"plasma_frequency_eV": 7.12, "rms_fermi_velocity_1e5_m_per_s": 8.8, "resistivity_times_mean_free_path_1e-16_ohm_m2": 8.93}, "structure": {"cell": {"a": 6.268}, "sites": [["Pd", "4a", 0, 0, 0], ["Pt", "4b", 0.5, 0.5, 0.5], ["Cu", "4c", 0.25, 0.25, 0.25], ["In", "4d", 0.75, 0.75, 0.75]], "relaxed_in": "r²SCAN", "starting_structure": "a calculated one from the Alexandria database"}, "ground_state": {"method": "r²SCAN", "program": "dft", "energy_above_hull_meV_per_atom": 36, "magnetic_order": "none"}, "notes_on_the_results": {"notes": ["On their own k-mesh, these sums have 0.39 states per eV and atom at the Fermi level.", "The remaining notes are on the crystal's structure and ground state.", "The crystal lies 36 meV per atom above another structure of this formula, one from OQMD in space group I-4m2."]}, "run_times": {"this_property": ["r²SCAN single point with band energies, 3 runs (4 atoms, 9×9×9 k-mesh): from 7 s (bands at 120 k-points) to 17 s (bands at 320 k-points) on 4 vCPUs (Intel Xeon), summing to 33 s.", "BoltzTraP2, band interpolation and Boltzmann transport, 2 runs (4 atoms, 3 bands): 9 s (120 irreducible k-points) and 10 s (56 irreducible k-points) on 4 vCPUs (AMD EPYC).", "Together these used 3.5 vCPU-minutes."]}}